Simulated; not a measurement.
{"formula": "Sr2CuAu2", "space_group": "C2/m", "property": "electric field gradients and quadrupole couplings", "method": {"name": "r²SCAN", "program": "dft", "known_error": "These runs use's own PAW data, which differ from the ground state's."}, "notes": ["The gradients are for atoms at rest. Vzz is the tensor's principal value of largest size. A coupling is the size of eQVzz/h, for the isotope's tabulated quadrupole moment Q (Stone, IAEA, INDC(NDS)-0833, 2021). A site's number counts its element's sites in the structure's order.", "Spin–orbit coupling is left out, which can move the gradients at and beside Au. In our tests it moved some heavy elements' by next to nothing, and Bi's in Bi₂Se₃ by over half."], "caution": "Some of these results are doubtful; see the notes after them.", "structure": {"cell": {"a": 11.415, "b": 4.412, "c": 11.69, "beta": 117.4}, "sites": [["Sr", "4i", 0.088, 0, 0.3927], ["Sr", "4i", 0.3098, 0, 0.8575], ["Cu", "4i", 0.4132, 0, 0.1797], ["Au", "4i", 0.0538, 0, 0.9131], ["Au", "4i", 0.3709, 0, 0.3801]], "relaxed_in": "r²SCAN", "starting_structure": "a calculated one from the Alexandria database"}, "values": {"sites": {"Sr1": {"Vzz_1e21_V_per_m2": -1.59, "asymmetry": 0.98, "isotope": "87Sr", "quadrupole_coupling_size_MHz": 11.7, "highest_NQR_line_MHz": 1.79}, "Sr2": {"Vzz_1e21_V_per_m2": -2.29, "asymmetry": 0.77, "isotope": "87Sr", "quadrupole_coupling_size_MHz": 16.9, "highest_NQR_line_MHz": 2.67}, "Cu": {"Vzz_1e21_V_per_m2": 4.86, "asymmetry": 0.12, "isotope": "63Cu", "quadrupole_coupling_size_MHz": 25.9, "highest_NQR_line_MHz": 13.0}, "Au1": {"Vzz_1e21_V_per_m2": 24.5, "asymmetry": 0.05, "Vzz_axis": "at 86° to its shortest bond (to Cu)", "isotope": "197Au", "quadrupole_coupling_size_MHz": 324, "highest_NQR_line_MHz": 162}, "Au2": {"Vzz_1e21_V_per_m2": -15.5, "asymmetry": 0.85, "Vzz_axis": "at 15° to its shortest bond (to Cu)", "isotope": "197Au", "quadrupole_coupling_size_MHz": 204, "highest_NQR_line_MHz": 114}}}, "ground_state": {"method": "r²SCAN", "program": "dft", "energy_above_hull_meV_per_atom": 52, "magnetic_order": "none"}, "notes_on_the_results": {"notes": ["By Löwdin's projections in the DFT code, Au1's d orbitals hold 9.72 electrons, and dxy + dx²−y² − (dxz + dyz)/2 − dz² is −0.01, with z along the axis of Vzz; Au2's d orbitals hold 9.72 electrons, and dxy + dx²−y² − (dxz + dyz)/2 − dz² is +0.01, with z along the axis of Vzz. These counts move charge from anions to cations, so they compare only between sites with like neighbours, and to about 0.03 electron. A positive imbalance makes Vzz more positive, but uneven p orbitals, which aren't counted, often outweigh it.", "The gradient at Au1 and Au2 is less sure than the known error says. Those of linear gold(I) were 11 to 38% too small, and those of square-planar gold(III) up to 1.9 mm/s off, most of all where the measured one is near zero.", "At Sr1, Sr2 and Cu, a coarser mesh of k-points may change the gradient by up to a quarter, or by 0.04 × 10²¹ V/m² where it is small.", "Where the asymmetry is near 1, Vzz's sign and axis say little."]}, "run_times": {"this_property": ["r²SCAN single point with electric field gradients (10 atoms, 1,680 k-points): 63 s on 16 vCPUs (Intel Xeon).", "r²SCAN single point with electric field gradients on a coarser k-mesh as a check (10 atoms, 864 k-points): 32 s on 16 vCPUs (Intel Xeon).", "r²SCAN single point (10 atoms, 400 k-points): 23 s on 16 vCPUs (AMD EPYC).", "Together these used 31 vCPU-minutes."]}}